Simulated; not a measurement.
{"formula": "BaS2", "space_group": "C2/c", "property": "point defect", "of": {"defect": "S vacancy"}, "method": {"name": "HSE06 supercell at one k-point, with the atoms held where r²SCAN+rVV10 left them after a search in PBEsol, and corrected for its size", "program": "VASP 6.6.1, with our DFT code for the band gap and the permittivities, and pydefect 0.10.1 for the correction", "known_error": "Seven anion vacancies' levels were 0.5 eV from measured ones on average."}, "notes": ["Charges from +2 to −4 were calculated, in a supercell of 48 atoms whose images lie 9.5 Å apart. There, at one mean-value k-point, away from Γ, VASP relaxed twelve defect structures with PBEsol, and then, with r²SCAN+rVV10, the best at each charge that the defect held. A relaxation stops, often at its first step in the second functional, once it is predicted to gain under 4 meV more in the first or 8 meV in the second, and that gain is counted. One that runs out of steps may have up to 50 meV left. The size correction (after Kumagai and Oba) uses a static permittivity of 8.1 to 10.0 by axis.", "The remaining notes are on the crystal's structure and ground state.", "The gap in r²SCAN+rVV10 is typically 20 to 30% too narrow, by our tests."], "caution": "Some of these results are doubtful; see the notes after them.", "values": {"host_band_gap_eV": 2.71, "stable_charges": null, "transition_levels": [{"charges": "0/-4", "above_valence_band_eV": 2.05, "below_conduction_band_eV": 0.65}]}, "structure": {"cell": {"a": 9.302, "b": 4.739, "c": 9.03, "beta": 118.32}, "sites": [["Ba", "4e", 0, 0.1437, 0.25], ["S", "8f", 0.1612, 0.353, 0.0221]], "relaxed_in": "r²SCAN+rVV10", "starting_structure": "a measured one from the Crystallography Open Database"}, "ground_state": {"method": "r²SCAN+rVV10", "program": "our DFT code", "energy_above_hull_meV_per_atom": 6, "magnetic_order": "none"}, "notes_on_the_results": {"notes": ["VASP then ran HSE06 on five of the defect's structures and on the perfect cell, with the atoms held. Those are the states that were stable in r²SCAN or might become so, and the hybrid hasn't tested any other charge. The valence-band top is the perfect cell's highest level, moved by r²SCAN's step from its k-point to the true top, and the gap of 2.7 eV is HSE06's by our DFT code.", "The study in r²SCAN has these doubts. A separate search, for the crystal's doping limits, found this defect lower, with a formation energy at the valence-band top of 11.01 eV at a charge of −5. So which charges are stable isn't settled, nor is any level or energy that this undercuts. The hybrid ran only on its structures, so a level beside a charge of −5 isn't settled here either.", "As the Fermi level rises through the gap, the defect's charge seems to go from 0 to −4. (0/−4) lies 2.05 eV above the valence-band top and 0.65 eV below the conduction-band bottom. It takes more than one electron at once (negative U), and there the charge −1 lies 0.29 eV higher, −2 lies 0.29 eV higher and −3 lies 0.48 eV higher. No positive state was found to be stable in the gap.", "Counting from the valence-band top, the study from r²SCAN+rVV10's energies, in the same gap, has (0/−4) at 1.94 eV.", "At a charge of 0, its nearest S (at first 2.11 Å away) moves about 0.65 Å inwards. At a charge of −4, its nearest S (at first 2.11 Å away) moves about 0.15 Å inwards.", "In the study in r²SCAN, the last electron at a charge of −4 is bound hardly more deeply, if at all, than one that traps itself in the perfect crystal, which gains 0.87 eV with its self-interaction avoided. So it may belong or pass to the host, and that charge may not be stable. HSE06 often makes so wide a gap too narrow, by a few tenths of an eV or, in the widest, by over 2 eV, so levels may lie further from one edge or both than is given, and one just inside the true gap may be missed.", "The remaining notes are on the crystal's structure and ground state.", "Learned potentials relaxed some other structures of this formula and put them higher, and DFT didn't calculate them, so one may still be lower."]}, "run_times": {"this_property": ["Our DFT code, r²SCAN single point, 2 runs (6 atoms): 5 s (64 k-points) and 9 s (240 k-points) on 4 vCPUs (AMD EPYC).", "Our DFT code, r²SCAN single point with band energies, 3 runs (6 atoms): from 6 s (64 k-points, bands at 20 k-points) to 10 s (64 k-points, bands at 103 k-points) on 4 vCPUs (AMD EPYC), summing to 23 s.", "Our DFT code, HSE06 single point with band energies (6 atoms, 64 k-points, bands at 2 k-points): 34 s on 16 vCPUs (AMD EPYC).", "Our DFT code, r²SCAN DFPT Γ-point phonons, permittivity and Born charges with their ground state (6 atoms, 98 k-points, further k-points of its own for the field's response): 12 s on 16 vCPUs (AMD EPYC).", "pydefect, finite-size charge corrections, 19 runs: 2 to 3 s each on 4 vCPUs (AMD EPYC), summing to 50 s.", "Its runs, timed or not, include those on the perfect crystal, and the semilocal search for the defect's structures."]}}